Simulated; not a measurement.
{"formula": "EuMg5Sb4", "space_group": "P-3m1", "property": "relaxed structure and formation energy", "method": {"name": "r²SCAN+rVV10", "program": "dft"}, "notes": ["A learned potential took the relaxation's first steps, and DFT finished it. No distortion of lower symmetry was looked for, except any that an order of spins or orbitals brings, so the crystal may be unstable against one.", "The hull is built from a list of measured and predicted phases of these elements, in the same method. Most of those were relaxed by a learned potential and then loosely by DFT, which in a few left the potential's cell as it was.", "A label such as Mg1 counts that element's sites, in the structure's order.", "Our list of phases has no other structure of this formula, so none was compared.", "r²SCAN can make the volume of a compound of divalent Eu 5% too small."], "caution": "Some of these results are doubtful; see the notes after them.", "values": {"formation_energy_eV_per_atom": -0.695, "energy_above_hull_meV_per_atom": 6, "cohesive_energy_eV_per_atom": 2.96, "band_gap_eV": 0.0, "states_at_fermi_level_per_eV_per_atom": 0.08, "unenhanced_sommerfeld_coefficient_mJ_per_K2_per_mol_of_atoms": 0.18, "density_g_per_cm3": 4.59, "volume_Å3_per_atom": 27.5, "magnetic_order": "ferromagnetic", "kind_of_order_is_decided_in_this_method": false, "net_moment_μB_per_formula_unit": 6.99, "formation_energy_with_spin_orbit_eV_per_atom": -0.695, "band_gap_with_spin_orbit_eV": 0.0, "states_at_fermi_level_with_spin_orbit_per_eV_per_atom": null, "dimensions_of_bonding": 3, "is_polar": false, "nearest_neighbours_Å": {"Mg–Sb": 2.83, "Eu–Sb": 3.3}, "neighbours": {"Eu": "6 Sb at 3.30 Å [octahedron]", "Mg1": "6 Sb at 3.13 Å and 6 Mg at 3.72 Å", "Mg2": "4 Sb (3 at 2.83 and 1 at 2.92 Å) and 3 Mg at 3.31 Å", "Mg3": "4 Sb (3 at 2.83 and 1 at 2.91 Å) and 6 Mg (3 at 3.31 and 3 at 3.72 Å)", "Sb1": "7 Mg (3 at 2.83, 1 at 2.92 and 3 at 3.13 Å)", "Sb2": "4 Mg (3 at 2.83 and 1 at 2.91 Å) and 3 Eu at 3.30 Å"}, "shortest_distances_of_other_pairs_Å": {"Eu–Mg": 3.93}, "lowest_mixture_of_other_formulas": [{"formula": "Mg3Sb2", "space_group": "Ia-3", "share_of_atoms": 0.5, "formation_energy_eV_per_atom": -0.492, "structure_is_from": "the Materials Project"}, {"formula": "EuMg2Sb2", "space_group": "P-3m1", "share_of_atoms": 0.5, "formation_energy_eV_per_atom": -0.909, "structure_is_from": "the Materials Project"}], "energy_above_that_mixture_meV_per_atom": 6}, "structure": {"cell": {"a": 4.619, "c": 14.883}, "sites": [["Eu", "1a", 0, 0, 0], ["Mg", "1b", 0, 0, 0.5], ["Mg", "2d", "1/3", "2/3", 0.1938], ["Mg", "2d", "1/3", "2/3", 0.6742], ["Sb", "2d", "1/3", "2/3", 0.39], ["Sb", "2d", "1/3", "2/3", 0.8695]], "relaxed_in": "r²SCAN+rVV10", "before_relaxation": {"source": "a calculated one, made by putting other elements into a structure from the Materials Project or the Crystallography Open Database and relaxing it with the learned potential PET-OMat", "space_group": "P-3m1", "cell": {"a": 4.681, "c": 14.808}, "sites": [["Eu", "1a", 0, 0, 0], ["Mg", "1b", 0, 0, 0.5], ["Mg", "2d", "1/3", "2/3", 0.1941], ["Mg", "2d", "1/3", "2/3", 0.6727], ["Sb", "2d", "1/3", "2/3", 0.3926], ["Sb", "2d", "1/3", "2/3", 0.8713]]}}, "notes_on_the_results": {"notes": ["The values with spin–orbit coupling rest on a further run, with no atom moved and the spins started along c. All the others leave it out. The states vary steeply with energy near the Fermi level, so their average can be far from the density at that level itself.", "The states at the Fermi level are averaged over about 0.1 eV. Its bands overlap so little that this average may be what gives it most of them, so they and the Sommerfeld coefficient are only rough.", "The formation energy is relative to distorted bcc Eu (antiferromagnetic in r²SCAN+rVV10), hcp Mg and rhombohedral Sb.", "The Mg₃Sb₂ in the mixture lies 7 meV per atom below its usual form, which is in space group P-3m1 (COD 1539534).", "The magnetic order is undecided, since the lowest states are too close to rank with confidence.", "It has no gap, as the valence and conduction bands overlap, by at least 0.06 eV. r²SCAN puts europium's filled 4f states too high, which often closes a gap, and then makes its magnetic order unreliable. In that functional the crystal's electrons nearly fill whole bands, so the real one may well be a semiconductor.", "With spin–orbit coupling it has no gap, as the valence and conduction bands, of both spins together, overlap by at least 0.09 eV. Without it there is none, as they overlap by at least 0.06 eV. The two overlaps come from different k-points, so a change in them needn't all be the coupling's.", "r²SCAN+rVV10 can choose the wrong magnetic order in a metal."], "on_the_method": {"known_error": "On compounds with a large volume per atom in our tests, it missed measured formation enthalpies by 0.06 eV per atom and volumes by 1.7% on average. Its competing phases and elements may have used any of our builds. Put on one zero, their energies agreed within 0.13 meV per atom in nine of ten, but about one magnetic run in fifty ended in another state."}}, "run_times": {"relaxation_and_ground_state": ["r²SCAN+rVV10 single point, 2 runs (10 atoms, spin-polarised): 16 s (50 k-points) and 18 s (144 k-points, light settings) on 4 vCPUs (Intel Xeon).", "r²SCAN+rVV10 single point, 7 runs (spin-polarised): from 12 s (10 atoms, 256 k-points, light settings) to 45 s (20 atoms, 216 k-points) on 16 vCPUs, summing to 2.9 min.", "r²SCAN+rVV10 relaxation (10 atoms, 192 k-points, spin-polarised, 5 steps): 17 s on 16 vCPUs (Intel Xeon).", "r²SCAN+rVV10 single point with band energies, 4 runs (10 atoms, 432 k-points, spin-polarised): from 22 s (bands at 24 k-points) to 38 s (bands at 116 k-points) on 16 vCPUs (Intel Xeon), summing to 1.9 min.", "r²SCAN+rVV10 single point with density of states (10 atoms, 98 k-points, 784-point k-mesh for the density of states, spin-polarised): 49 s on 16 vCPUs (Intel Xeon).", "r²SCAN+rVV10+SOC single point with density of states (10 atoms, 98 k-points, 784-point k-mesh for the density of states): 20 s on 16 vCPUs (AMD EPYC).", "r²SCAN+rVV10+SOC single point with band energies (10 atoms, 98 k-points, bands at 11 k-points): 33 s on 16 vCPUs (Intel Xeon).", "Together these used 1.8 vCPU-hours."]}}